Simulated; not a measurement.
{"formula": "HgIn2S4", "space_group": "Fd-3m", "property": "Seebeck coefficient against doping and temperature", "of": {"carriers": "electrons"}, "method": {"name": "Boltzmann equation at a constant relaxation time, on r²SCAN's bands with spin–orbit coupling", "program": "The DFT code and BoltzTraP2 26.3.1", "known_error": "In our tests on 18 doped crystals with gaps under 1 eV in r²SCAN, it missed 76 measured coefficients by 24 μV/K in the median, and nine in ten by under 100."}, "notes": ["BoltzTraP2 interpolated the bands from 128 k-points that symmetry leaves distinct, and misses further points near the edges by about 3 meV.", "Each mass is that of one parabolic band with as many electrons and the same conductivity or Seebeck coefficient. Those are of the electrons alone, and count the undoped crystal's own among them.", "While one sign of carrier conducts, the coefficient depends on how the relaxation time changes with energy, and not on its length. The second set of values has scattering in proportion to the density of states, which in doped crystals missed measurements by more, nearly always falling short, and sometimes had the wrong sign.", "The highest power factor is sought among the dopings of 10¹⁷ to 10²¹ per cm³ that give the coefficient the carriers' own sign, and leave the Fermi level within 0.5 eV of the gap.", "Doping only moves the Fermi level in the static crystal's bands, which is crude at 10²¹ per cm³. Phonon drag and polarons are left out, and whether the crystal can be so doped or so heated isn't calculated."], "caution": "Some of these results are doubtful; see the notes after them.", "structure": {"origin_choice": 2, "cell": {"a": 10.943}, "sites": [["Hg", "8a", 0.125, 0.125, 0.125], ["In", "16d", 0.5, 0.5, 0.5], ["S", "32e", 0.2601, 0.2601, 0.2601]], "relaxed_in": "r²SCAN", "starting_structure": "a measured one from the Crystallography Open Database"}, "values": {"net_doping_per_cm3": [1e+18, 1e+19, 1e+20, 1e+21], "seebeck_coefficient_microvolt_per_K": {"300 K": [-197, -64, null, null], "600 K": [-286, -119, null, null], "900 K": [-335, -164, null, null]}, "seebeck_coefficient_with_scattering_by_density_of_states_microvolt_per_K": {"300 K": [-148, -32, null, null], "600 K": [-228, -69, null, null], "900 K": [-275, -104, null, null]}, "conductivity_over_relaxation_time_1e18_per_ohm_m_s": {"300 K": [0.28, 2.4, null, null], "600 K": [0.25, 2.3, null, null], "900 K": [0.24, 2.1, null, null]}, "undoped_seebeck_coefficient_microvolt_per_K": {"600 K": -601, "900 K": -391}, "undoped_seebeck_coefficient_with_scattering_by_density_of_states_microvolt_per_K": {"600 K": -655, "900 K": -398}, "undoped_conductivity_over_relaxation_time_1e18_per_ohm_m_s": {"600 K": 0.0018, "900 K": 0.06}, "undoped_carriers_of_each_sign_per_cm3": {"600 K": 6600000000000000.0, "900 K": 2.4e+17}, "fermi_level_above_the_conduction_band_bottom_eV": {"300 K": [0.02, 0.16, null, null], "600 K": [-0.03, 0.14, null, null], "900 K": [-0.11, 0.11, null, null]}, "conductivity_mass_in_electron_masses": {"300 K": [0.1, 0.12, null, null], "600 K": [0.11, 0.12, null, null], "900 K": [0.12, 0.13, null, null]}, "seebeck_mass_in_electron_masses": {"300 K": [0.094, 0.1, null, null], "600 K": [0.098, 0.1, null, null], "900 K": [0.1, 0.11, null, null]}, "highest_power_factor_over_relaxation_time_1e10_W_per_m_K2_s": {"300 K": 1.2, "600 K": 3.3, "900 K": 5.9}, "doping_at_that_power_factor_per_cm3": {"300 K": 3e+18, "600 K": 8e+18, "900 K": 2e+19}, "seebeck_coefficient_at_that_power_factor_microvolt_per_K": {"300 K": -133, "600 K": -135, "900 K": -133}, "gap_of_these_bands_eV": 0.93}, "ground_state": {"method": "r²SCAN", "program": "dft", "energy_above_hull_meV_per_atom": 0, "magnetic_order": "none"}, "notes_on_the_results": {"notes": ["The bands have a gap of 0.93 eV, against a gap of 0.93 eV without spin–orbit coupling.", "Within 0.3 eV of their bottom, the conduction bands have minima at Γ (one valley).", "The undoped values hang on the gap, and the coefficient above all on the assumption that electrons and holes have the same relaxation time. At 600 K they hold only for a perfect crystal, since a real one's defects can outnumber so few carriers. At 600 K the coefficient can be tens of μV/K off, since the sums count no state over 18 kT from the Fermi level. At 300 K the gap is too wide for the sums to give them.", "A null Seebeck coefficient at one doping is where the Fermi level would lie over 0.5 eV beyond the gap, which wasn't calculated.", "The remaining notes are on the crystal's structure and ground state.", "Learned potentials relaxed some other structures of this formula and put them higher, and DFT didn't calculate them, so one may still be lower.", "Without spin–orbit coupling, a narrow gap in r²SCAN of a compound of Sb, Te, Hg or Tl can be too wide as well as too narrow."]}, "run_times": {"this_property": ["r²SCAN+SOC single point with band energies, 4 runs (14 atoms, 4×4×4 k-mesh): from 7 s (bands at 7 k-points) to 27 s (bands at 65 k-points) on 16 vCPUs (AMD EPYC), summing to 67 s.", "BoltzTraP2, band interpolation and Boltzmann transport (14 atoms, 13 bands, 128 irreducible k-points): 6 s on 4 vCPUs (AMD EPYC).", "BoltzTraP2, band interpolation and search for valleys (14 atoms, 13 bands, 128 irreducible k-points): 7 s on 4 vCPUs (AMD EPYC).", "Together these used 19 vCPU-minutes."]}}